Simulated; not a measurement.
{"formula": "LiPuS2", "space_group": "R-3m", "property": "band gap", "method": {"name": "HSE06, without phonons or spin–orbit coupling", "program": "dft", "known_error": "We have no test on such magnets, and in our tests on four magnetic dioxides of actinides HSE06 missed the measured gap by 0.3 eV on average."}, "notes": ["The least direct gap is taken within one spin.", "Spin–orbit coupling, which is left out, splits a partly filled f shell, and may change this gap markedly.", "Coordinates of k are in the reciprocal axes of the conventional cell.", "The remaining notes are on the crystal's structure and ground state.", "A partly filled 5f shell has several states in r²SCAN, and a calculation can end in one that is up to 0.1 eV per atom above the lowest, with another gap and another ranking of the magnetic orders.", "r²SCAN puts the filled 5f levels of plutonium too high and the empty ones too low, so the real gap may be much wider than r²SCAN's.", "r²SCAN can choose the wrong magnetic order, or give one to a crystal that really has none."], "caution": "The crystal's structure or ground state is in some doubt; see the notes after the results.", "structure": {"cell": {"a": 4.024, "c": 18.442}, "sites": [["Li", "3a", 0, 0, 0], ["Pu", "3b", 0, 0, 0.5], ["S", "6c", 0, 0, 0.2508]], "relaxed_in": "r²SCAN", "starting_structure": "a calculated one from the Alexandria database"}, "values": {"band_gap_eV": 1.34, "gap_type": "indirect", "valence_top_at": "Γ", "conduction_bottom_at": "zone-boundary point k = (0, 0.5, 1)", "least_direct_gap_eV": 2.08, "least_direct_gap_at": "zone-boundary point k = (0, 0.5, 1)", "band_gap_with_spin_orbit_eV": null}, "ground_state": {"method": "r²SCAN", "program": "dft", "energy_above_hull_meV_per_atom": 14, "band_gap_eV": 0.28, "band_gap_with_spin_orbit_eV": 0.33, "magnetic_order": "ferromagnetic", "kind_of_order_is_decided_in_this_method": false}, "notes_on_the_results": {"notes": ["Both edges belong to the majority spin.", "HSE06 with spin–orbit coupling isn't set up here for magnets. The change that the coupling makes in r²SCAN would leave a gap of 1.39 eV, but what it does to this partly filled shell there needn't hold in HSE06.", "The remaining notes are on the crystal's structure and ground state.", "The ground state's moments on plutonium are the spins alone, without the orbital moments that spin–orbit coupling brings. The real moments on plutonium, and their order, may be quite different, or they may vanish.", "The gap depends on the magnetic order: on the k-points of the final runs in r²SCAN, an order with opposed spins at +7.2 meV per Pu has a gap about 0.6 eV wider than the given order's.", "A distortion to a lower symmetry strains the crystal by up to 0.6%, which is averaged out in the structure that is given."]}, "run_times": {"this_property": ["HSE06 single point with band energies, 2 runs (4 atoms, 75 k-points, bands at 8 k-points, spin-polarised): 76 s to 2.2 min each on 16 vCPUs (Intel Xeon).", "PBEsol+U single point, 2 runs (4 atoms, 30 k-points, spin-polarised): 4 to 6 s each on 4 vCPUs (Intel Xeon).", "PBEsol+U search for the lowest filling of the orbitals (4 atoms, 30 k-points, spin-polarised, light settings): 10 s on 4 vCPUs (Intel Xeon).", "Together these used 58 vCPU-minutes."]}}